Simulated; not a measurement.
{"formula": "Mg30NiMnO32", "space_group": "P4/mmm", "property": "refractive index and optical absorption", "method": {"name": "r²SCAN+U by independent particles, moved to HSE06's gap, without excitons, local fields, phonons or spin–orbit coupling", "program": "dft", "known_error": "We have no test on magnets, and in our tests on 54 other crystals with direct gaps over 1.2 eV, it missed the refractive index measured below the gap by 3% on average."}, "notes": ["In a magnet one shift for all transitions is crude, and those within an ion's own shell, which colour many such crystals, are missing.", "The onsets share the error of HSE06's gap. In our tests on 44 magnetic insulators of 3d metals, HSE06 missed the measured gap, mostly an edge of absorption, by 0.7 eV on average, and was usually too wide.", "The remaining notes are on the crystal's structure and ground state.", "In our tests on oxides, the gap in r²SCAN with a U missed measured ones by 0.5 eV on average, and was about as often too wide as too narrow.", "r²SCAN+U can choose the wrong magnetic order, or give one to a crystal that really has none."], "caution": "The crystal's structure or ground state is in some doubt; see the notes after the results.", "structure": {"cell": {"a": 8.424, "c": 8.425}, "sites": [["Mg", "1a", 0, 0, 0], ["Mg", "1b", 0, 0, 0.5], ["Mg", "2e", 0, 0.5, 0.5], ["Mg", "2f", 0, 0.5, 0], ["Mg", "4j", 0.2506, 0.2506, 0], ["Mg", "4k", 0.2491, 0.2491, 0.5], ["Mg", "8s", 0.25, 0, 0.2498], ["Mg", "8t", 0.2496, 0.5, 0.2485], ["Ni", "1c", 0.5, 0.5, 0], ["Mn", "1d", 0.5, 0.5, 0.5], ["O", "2g", 0, 0, 0.2498], ["O", "2h", 0.5, 0.5, 0.2454], ["O", "4i", 0, 0.5, 0.2491], ["O", "4l", 0.2499, 0, 0], ["O", "4m", 0.2492, 0, 0.5], ["O", "4n", 0.2479, 0.5, 0], ["O", "4o", 0.2438, 0.5, 0.5], ["O", "8r", 0.2504, 0.2504, 0.25]], "relaxed_in": "r²SCAN+U (U = 2.4 eV on Ni and 1.7 eV on Mn)", "starting_structure": "a calculated one from the Materials Project"}, "values": {"refractive_index_at_long_wavelengths": 1.71, "electronic_permittivity": 2.91, "refractive_index_at_589_nm": 1.72, "refractive_index_at_589_nm_by_polarisation": {"across c": 1.71, "along c": 1.74}, "birefringence_at_long_wavelengths": 0.019, "birefringence_at_589_nm": 0.026, "abbe_number": 56, "onset_of_direct_absorption_at_1_per_μm_eV": 4.22, "onset_above_band_gap_eV": 0.01, "onset_of_direct_absorption_at_10_per_μm_eV": 4.27, "direct_absorption_at_589_nm_per_μm": 0, "efficiency_of_an_ideal_solar_cell_0.5_μm_thick_by_direct_absorption_percent": 0.0}, "ground_state": {"method": "r²SCAN+U", "program": "dft", "energy_above_hull_meV_per_atom": 4, "magnetic_order": "ferrimagnetic", "kind_of_order_is_decided_in_this_method": false}, "notes_on_the_results": {"notes": ["Every transition is moved up by 1.19 eV, which makes the least direct gap 4.22 eV, as in HSE06. That is also its band gap, to within 0.02 eV. The calculated cell is nearly 32 copies of a smaller one, whose bands it folds together, so the least direct gap here may be an indirect gap of that smaller cell.", "The transition across r²SCAN+U's least direct gap, at R in this cell's folded zone, is weak: its Kane energy 2|p|²/m is 0.23 eV, as a mean over polarisations (0.00 across c and 0.68 along c). No transition at that point up to 3.0 eV higher has a mean Kane energy of 1 eV. But absorption is strong just above that gap, so the transition across the least direct gap doesn't describe the edge.", "Some polarisation reaches 1 per μm at 4.22 eV, and each has done so by 5.89 eV. But they don't all reach it at once until 6.22 eV. By axis, it is first reached at 5.89 eV across c and 4.22 eV along c.", "Up to 11 eV, the mean ε₂, smoothed by 0.1 eV, has a peak of 0.53 at 4.3 eV.", "The remaining notes are on the crystal's structure and ground state.", "The lowest calculated mixture of competing phases rests on the fitted energy of Ni, with which that metal's compounds are usually off by 0.1 eV for each of its atoms, and seldom by over 0.3. Alloys and other metal-rich compounds of Ni are left out in r²SCAN+U, and one of them might lower the mixture.", "The magnetic order is undecided, since the lowest states are too close to rank with confidence."]}, "run_times": {"this_property": ["HSE06 single point with band energies (64 atoms, 8 k-points, bands at 3 k-points, spin-polarised): 1.7 min on 32 vCPUs (Intel Xeon).", "r²SCAN+U single point with independent-particle optics (64 atoms, 96 k-points, 48-point k-mesh for the optics, 423 bands, k·p interpolation between the k-points, spin-polarised): 2.2 min on 16 vCPUs (AMD EPYC).", "r²SCAN+U single point with independent-particle optics (64 atoms, 96 k-points, 1 k-point for the optics, 98 empty bands, spin-polarised): 3.2 min on 16 vCPUs (AMD EPYC).", "Together these used 2.3 vCPU-hours."]}}